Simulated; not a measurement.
{"formula": "CuSeO4·H2O", "space_group": "P-1", "property": "magnetic ground state among collinear orders", "method": {"name": "r²SCAN+U (U = 3 eV on Cu)", "program": "dft", "known_error": "It can choose the wrong order, or give one to a crystal that really has none, and on three antiferromagnets of divalent Cu in our tests, r²SCAN with a U made the strongest coupling 1.3 to 1.9 times the measured one. Its competing phases and elements may have used one too. Put on one zero, their energies agreed within 0.13 meV per atom in nine of ten, but about one magnetic run in fifty ended in another state."}, "notes": ["The moments are spins alone, and a site's is that within a sphere whose radius is about 0.4 of its atom's shortest bond.", "A label such as Cu1 counts that element's sites, in the structure's order.", "In our tests on ten oxides and oxychlorides of divalent Cu, the gap in r²SCAN with a U missed measured ones by 0.4 eV on average, and was from 1.0 too narrow to 0.4 too wide."], "caution": "Some of these results are doubtful; see the notes after them.", "structure": {"cell": {"a": 5.112, "b": 5.543, "c": 7.463, "alpha": 103.67, "beta": 106.24, "gamma": 98.06}, "sites": [["Cu", "1a", 0, 0, 0], ["Cu", "1h", 0.5, 0.5, 0.5], ["H", "2i", -0.0292, 0.33, 0.3326], ["H", "2i", 0.0919, 0.5214, 0.2313], ["Se", "2i", 0.4314, 0.1265, 0.7692], ["O", "2i", 0.1284, 0.3817, 0.2872], ["O", "2i", 0.2205, 0.8075, 0.1538], ["O", "2i", 0.3041, 0.8359, 0.6252], ["O", "2i", 0.326, 0.1807, 0.9619], ["O", "2i", 0.33, 0.3338, 0.6539]], "relaxed_in": "r²SCAN+U (U = 3 eV on Cu)", "starting_structure": "a measured one from the Crystallography Open Database"}, "values": {"magnetic_order": "ferromagnetic", "kind_of_order_is_decided_in_this_method": false, "net_moment_μB_per_formula_unit": 1.0, "magnetisation_T": 0.12, "site_moments_μB": {"Cu1": 0.75, "Cu2": 0.76, "O2": 0.05, "O4": 0.05, "O5": 0.06}, "list_of_orders": [{"order": "spins opposed in none of the Cu1–Cu2 pairs at 3.99 Å, all of the Cu1–Cu1 pairs at 5.11 Å, none of the Cu1–Cu2 pairs at 5.45 Å and none of the Cu1–Cu1 pairs at 5.54 Å", "energy_meV_per_magnetic_atom": -0.3}, {"order": "parallel spins", "energy_meV_per_magnetic_atom": 0}, {"order": "spins opposed in half of the Cu1–Cu2 pairs at 3.99 Å, none of the Cu1–Cu1 pairs at 5.11 Å, half of the Cu1–Cu2 pairs at 5.45 Å and none of the Cu1–Cu1 pairs at 5.54 Å", "energy_meV_per_magnetic_atom": 0.7}, {"order": "spins opposed in all of the Cu1–Cu2 pairs at 3.99 Å, all of the Cu1–Cu1 pairs at 5.11 Å, none of the Cu1–Cu2 pairs at 5.45 Å and all of the Cu1–Cu1 pairs at 5.54 Å", "energy_meV_per_magnetic_atom": 0.7}]}, "ground_state": {"method": "r²SCAN+U", "program": "dft", "energy_above_hull_meV_per_atom": 0}, "notes_on_the_results": {"notes": ["By their coarse meshes of k-points, the list's energies can be several meV off.", "The magnetic order is undecided, since the lowest states are too close to rank with confidence. One of them has opposed spins and no net moment, and the values are for another.", "No state is clearly lower than this one, of those found from 14 collinear starts. The list's distances and energies, per Cu, are from rougher runs with fewer k-points, on the structure relaxed from parallel spins. With the full k-points, and relaxed only where that promised a gain, the best other state lies 0.3 meV per Cu lower. That is so slight that parallel spins are shown by convention. The gap depends on the order: in r²SCAN+U and on the same k-points, another state, with opposed spins and no net moment, has a gap that is 0.13 eV wider. The list leaves out further states, from +0.7 up.", "The electrons with a U may settle in several states, and this is the lowest that a search found in this cell."]}}